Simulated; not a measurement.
{"formula": "Zr3Pd2Zn", "space_group": "P4/mmm", "property": "relaxed structure and formation energy", "method": {"name": "r²SCAN", "program": "dft", "known_error": "On alloys and other crystals with few anions or none in our tests, it missed measured formation enthalpies by 0.05 eV per atom and volumes by 1.5% on average. Its competing phases and elements may have used any of our builds. Put on one zero, their energies agreed within 0.13 meV per atom in nine of ten, but about one magnetic run in fifty ended in another state."}, "notes": ["A learned potential took the relaxation's first steps, and DFT finished it. No distortion of lower symmetry was looked for, except any that an order of spins or orbitals brings, so the crystal may be unstable against one.", "The hull is built from a list of measured and predicted phases of these elements, in the same method. Most of those were relaxed by a learned potential and then loosely by DFT, which in a few left the potential's cell as it was.", "In our tests the cohesive energies of 22 transition metals missed by 0.4 eV per atom on average, and a compound carries its elements' errors in proportion.", "The states at the Fermi level are averaged over about 0.1 eV.", "A label such as Zr1 counts that element's sites, in the structure's order.", "The formation energy is relative to ω-Zr (lower in r²SCAN than its usual form), fcc Pd (ferromagnetic in r²SCAN, unlike the real metal; the moments lower that metal by about 10 meV per Pd atom) and hcp Zn.", "Our list of phases has no other structure of this formula, so none was compared."], "values": {"formation_energy_eV_per_atom": -0.486, "energy_above_hull_meV_per_atom": 75, "cohesive_energy_eV_per_atom": 4.94, "band_gap_eV": 0.0, "states_at_fermi_level_per_eV_per_atom": 0.9, "unenhanced_sommerfeld_coefficient_mJ_per_K2_per_mol_of_atoms": 2.11, "density_g_per_cm3": 8.27, "volume_Å3_per_atom": 18.48, "magnetic_order": "none", "dimensions_of_bonding": 3, "is_polar": false, "nearest_neighbours_Å": {"Zr–Zn": 2.88, "Zr–Pd": 2.89}, "neighbours": {"Zr1": "8 Pd at 2.89 Å and 6 Zr (2 at 3.18 and 4 at 3.42 Å)", "Zr2": "4 Zn at 2.88 Å, 4 Pd at 2.90 Å and 6 Zr (1 at 3.13, 1 at 3.18 and 4 at 3.42 Å)", "Pd": "8 Zr (4 at 2.89 and 4 at 2.90 Å), 1 Pd at 3.16 Å and 1 Zn at 3.16 Å", "Zn": "8 Zr at 2.88 Å and 2 Pd at 3.16 Å"}, "shortest_distances_of_other_pairs_Å": {"Zn–Zn": 3.42}, "lowest_mixture_of_other_formulas": [{"formula": "ZrPd", "space_group": "Cmcm", "share_of_atoms": 0.667, "formation_energy_eV_per_atom": -0.68, "structure_is_from": "the Materials Project"}, {"formula": "ZrZn", "space_group": "Pm-3m", "share_of_atoms": 0.333, "formation_energy_eV_per_atom": -0.322, "structure_is_from": "the Materials Project"}], "energy_above_that_mixture_meV_per_atom": 75}, "structure": {"cell": {"a": 3.42, "c": 9.479}, "sites": [["Zr", "1a", 0, 0, 0], ["Zr", "2g", 0, 0, 0.335], ["Pd", "2h", 0.5, 0.5, 0.1664], ["Zn", "1d", 0.5, 0.5, 0.5]], "relaxed_in": "r²SCAN", "before_relaxation": {"source": "a calculated one from the Alexandria database", "space_group": "P4/mmm", "cell": {"a": 3.434, "c": 9.558}, "sites": [["Zr", "1a", 0, 0, 0], ["Zr", "2g", 0, 0, 0.3344], ["Pd", "2h", 0.5, 0.5, 0.1693], ["Zn", "1d", 0.5, 0.5, 0.5]]}}, "notes_on_the_results": {"notes": ["No lower state came from starting with parallel or opposed spins."]}, "run_times": {"relaxation_and_ground_state": ["The learned potential PET-MAD, first guess at the structure, which DFT may not use (6 atoms): 22 s on 4 vCPUs (Intel Xeon).", "r²SCAN single point, 19 runs: from 6 s (6 atoms, 288 k-points, light settings) to 24 s (12 atoms, 150 k-points, spin-polarised, light settings) on 4 vCPUs (AMD EPYC), summing to 3.6 min.", "r²SCAN relaxation (6 atoms, 324 k-points, 7 steps): 22 s on 4 vCPUs (AMD EPYC).", "r²SCAN single point with band energies (6 atoms, 384 k-points, bands at 205 k-points): 12 s on 4 vCPUs (AMD EPYC).", "Together these used 18 vCPU-minutes."]}}